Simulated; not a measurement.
{"formula": "LaRhAs", "space_group": "I4_1md", "property": "phonon spectrum", "method": {"name": "harmonic phonons by finite displacements in r²SCAN", "program": "The DFT code for the forces and phonopy 4.13 for the dynamical matrices, with our own scripts for the force constants, their interpolation and the sums", "known_error": "In our tests on crystals that r²SCAN makes metals without moments, the entropy at 298 K was typically 2% from the measured one and at worst 13% too low (13 crystals), the highest optical frequency at Γ, without any longitudinal shift, typically 4% and at worst 14% (14), and the zone's boundary wasn't tested. Those tests had phonopy's usual interpolation, and not this one, which hasn't been tested against measurement. It's least sure for the softest sound waves, which it can make too stiff or too soft, and so for the displacements, above all in layers, chains or molecules."}, "notes": ["The force constants are from frozen waves at 10 distinct wavevectors, on a superlattice that is at least 11 Å across.", "The electrons are smeared by 0.15 eV, which weakens any anomaly that comes from the Fermi surface.", "The sums over the modes are given whether or not the crystal survives to each temperature, and leave out anharmonicity, thermal expansion and the electrons' part.", "The k-points can move a metal's low modes far: in our tests a denser mesh raised one by half in one metal, and made a large imaginary one real in another.", "An instability that the Fermi surface causes between the calculated wavevectors could be missed, as could a weak one to a uniform strain.", "The Debye temperature is that of a Debye spectrum with the same mean frequency, and can lie far from the usual one, which rests on the sound waves.", "Wavevectors q are in the reciprocal axes of the conventional cell."], "structure": {"cell": {"a": 4.201, "c": 14.978}, "sites": [["La", "4a", 0, 0, 0], ["Rh", "4a", 0, 0, 0.4156], ["As", "4a", 0, 0, 0.5806]], "relaxed_in": "r²SCAN", "starting_structure": "a measured one from the Crystallography Open Database"}, "values": {"has_imaginary_modes": false, "highest_frequency_cm-1": 245, "optical_frequencies_at_gamma_cm-1": [64, 64, 94, 94, 95, 102, 109, 109, 137, 137, 154, 214, 235, 242, 242], "frequencies_at_zone_boundary_cm-1": {"q = (0, 0, 1)": [41, 41, 42, 42, 88, 88, 94, 94, 109, 109, 114, 114, 137, 137, 220, 220, 243, 243], "q = (1/2, 0, 1/2)": [56, 67, 74, 80, 83, 84, 86, 92, 94, 104, 120, 124, 129, 147, 208, 234, 236, 240], "q = (1/2, 1/2, 0)": [62, 62, 75, 75, 92, 92, 95, 95, 99, 99, 126, 126, 134, 134, 217, 217, 239, 239]}, "dispersion_cm-1": {"(ζ, 0, 0)": {"ζ = 0": [0, 0, 0, 64, 64, 94, 94, 95, 102, 109, 109, 137, 137, 154, 214, 235, 242, 242], "ζ = 1/4*": [37, 46, 69, 73, 81, 86, 94, 95, 102, 103, 104, 132, 132, 147, 213, 234, 240, 240], "ζ = 1/2": [57, 65, 71, 80, 84, 85, 86, 93, 94, 105, 123, 123, 125, 148, 209, 234, 237, 240], "ζ = 3/4*": [52, 57, 58, 62, 84, 92, 93, 98, 100, 101, 121, 125, 133, 135, 214, 225, 241, 242], "ζ = 1": [41, 41, 42, 42, 88, 88, 94, 94, 109, 109, 114, 114, 137, 137, 220, 220, 243, 243]}, "(ζ, ζ, 0)": {"ζ = 0": [0, 0, 0, 64, 64, 94, 94, 95, 102, 109, 109, 137, 137, 154, 214, 235, 242, 242], "ζ = 1/8*": [27, 27, 57, 69, 75, 89, 93, 97, 102, 105, 107, 134, 135, 151, 214, 234, 238, 243], "ζ = 1/4": [49, 50, 70, 77, 85, 92, 96, 98, 100, 104, 116, 128, 130, 144, 211, 230, 234, 245], "ζ = 3/8*": [60, 69, 71, 73, 83, 92, 94, 94, 101, 107, 122, 127, 132, 138, 211, 225, 235, 244], "ζ = 1/2": [62, 62, 75, 75, 92, 92, 95, 95, 99, 99, 126, 126, 134, 134, 217, 217, 239, 239]}, "(0, 0, ζ)": {"ζ = 0": [0, 0, 0, 64, 64, 94, 94, 95, 102, 109, 109, 137, 137, 154, 214, 235, 242, 242], "ζ = 1/4*": [11, 11, 26, 62, 62, 93, 93, 96, 103, 109, 109, 137, 137, 151, 214, 234, 242, 242], "ζ = 1/2": [21, 21, 52, 58, 58, 91, 91, 100, 103, 109, 109, 137, 137, 141, 216, 230, 242, 242], "ζ = 3/4*": [32, 32, 51, 51, 76, 89, 89, 102, 106, 109, 109, 128, 137, 137, 217, 224, 243, 243], "ζ = 1": [41, 41, 42, 42, 88, 88, 94, 94, 109, 109, 114, 114, 137, 137, 220, 220, 243, 243]}}, "density_of_states": {"bin_width_cm-1": 20, "percent_of_modes": [0, 1, 6, 16, 24, 12, 15, 4, 0, 0, 6, 10, 6]}, "mean_frequency_cm-1": 125, "mean_frequency_by_element_cm-1": {"La": 91, "Rh": 119, "As": 165}, "debye_temperature_of_the_mean_frequency_K": 240, "widest_gap_cm-1": 54, "branch_groups": [{"branches": 14, "range_cm-1": [0, 154], "kinetic_energy_percent": {"La": 42, "Rh": 36, "As": 22}}, {"branches": 4, "range_cm-1": [208, 245], "kinetic_energy_percent": {"As": 74, "Rh": 24}}], "zero_point_energy_meV_per_atom": 23.2, "vibrational_free_energy_meV_per_atom": {"50 K": 22, "100 K": 16, "200 K": -9, "298 K": -46, "600 K": -204, "1000 K": -473}, "vibrational_entropy_J_per_K_mol_atoms": {"50 K": 6.1, "100 K": 16.7, "200 K": 31.5, "298 K": 40.9, "600 K": 58.0, "1000 K": 70.7}, "isochoric_heat_capacity_J_per_K_mol_atoms": {"50 K": 11.2, "100 K": 18.9, "200 K": 23.0, "298 K": 24.0, "600 K": 24.7, "1000 K": 24.9}, "isochoric_specific_heat_at_298_K_J_per_g_K": 0.228, "mean_on_site_force_constant_N_per_m": {"La": 74, "Rh": 105, "As": 140}, "rms_displacement_along_one_axis_at_298_K_Å": {"La": 0.095, "Rh": 0.098, "As": 0.091}, "rms_displacement_along_one_axis_at_0_K_Å": {"La": 0.039, "Rh": 0.041, "As": 0.042}, "rms_displacement_by_axis_at_298_K_Å": {"La": {"c": 0.099, "perpendicular to c": 0.093}, "Rh": {"c": 0.094, "perpendicular to c": 0.1}, "As": {"c": 0.085, "perpendicular to c": 0.094}}}, "ground_state": {"method": "r²SCAN", "program": "dft", "energy_above_hull_meV_per_atom": 0, "magnetic_order": "none"}, "notes_on_the_results": {"notes": ["For the interpolation, each force constant is shared among its pair's periodic images, with weights that fall as the seventh power of their distance, and the shares are then adjusted to meet Born and Huang's conditions of rotational invariance and zero stress. That leaves the modes at the superlattice's own wavevectors as they were calculated.", "The zone's boundary is listed only where a wave doubles the cell. The softest mode there has 38% of its kinetic energy on La, 38% on Rh and 24% on As, and moves the atoms mostly perpendicular to c.", "The dispersion's lines are in the reciprocal axes of the conventional cell, and run from Γ up to the wave that doubles the primitive cell. A point with * is interpolated, which is least sure for the lowest branches, and can make a real mode imaginary, or an imaginary one real."]}, "run_times": {"this_property": ["r²SCAN single point (6 atoms, 1,024 k-points): 39 s on 4 vCPUs (Intel Xeon).", "r²SCAN single point, 57 runs: from 21 s (6 atoms, 1,024 k-points) to 3.1 min (24 atoms, 256 k-points) on 16 vCPUs, summing to 91 min.", "phonopy, phonon spectrum and thermal properties from given force constants (6 atoms): 2 s on 4 vCPUs (AMD EPYC).", "phonopy, phonon spectrum and thermal properties from given force constants (6 atoms): 1 s on 1 vCPU (Intel Xeon).", "phonopy, phonon density of states from given force constants (6 atoms): 1 s on 1 vCPU (Intel Xeon).", "phonopy, phonon dispersion from given force constants (6 atoms): 1 s on 1 vCPU (Intel Xeon).", "Together these used 24 vCPU-hours."]}}